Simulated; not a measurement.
{"material": "amorphous Al₈₅Si₁₀Ta₅ oxide", "family": "amorphous high-κ oxides", "design": {"base": "Al", "second": "Ta", "second_percent": 5, "third": "Si", "third_percent": 10, "fourth": null, "fourth_percent": 0, "nitrogen": 0}, "nominal_atomic_percent": {"Al": 32.69, "O": 61.54, "Si": 3.85, "Ta": 1.92}, "method": "One cell of this glass, which learned potentials quenched from the melt and DFT then relaxed. One cell's values scatter about the glass's. Springs kept the hot anions from pairing. So fast a quench leaves more disorder than a real glass has, and the composition may really crystallise or unmix. VASP then calculated the cells in r²SCAN+rVV10 at one k-point, without spin. A cell counts as relaxed if no force is over 0.15 eV/Å. A learned potential proposes how the ions follow a strain or a field, and directions in which it slides are pinned. That can leave one cell's modulus a fifth too high. The moduli are Voigt's averages, an upper bound. Neighbours are counted within 1.32 times the cation's usual distance to its three nearest anions, and their means are over the cations. The mean bond length averages each kind of bond's median. The formation energy is from the elements' crystals and molecules, whose runs had their own cutoff and k-meshes, with no correction. The electrons' responses are plain r²SCAN's. The spectrum is of independent electrons on a finer mesh, with the empty bands raised by HSE06's shift. Tauc's line is fitted where α is 30,000 to 200,000 per cm, and no gap is given where it ends well below the cells' lowest transitions. The index is at 633 nm, from ε∞ in a finite field, with that spectrum's dispersion.", "check_against_measurements": {"summary": "Against measurements on dense films and bulk glasses of oxides and oxynitrides, this method's mean error, and its root-mean-square error in a change, were: density 1% low and 5% (45 cases); Young's modulus 18% low and 21% (29 cases); index 1% high and 3% (34 cases); dielectric constant κ 3% low and 37% (76 cases); Tauc gap 13% low and 23% (31 cases, and 1 with no value). Over amorphous materials of all sorts, they were 1% high and 2% for 50 bond lengths, and 1% high and 13% for 53 coordination numbers. No formation energy or thermal conductivity was compared.", "properties": {"density": {"bar": "met", "least_change_taken_as_resolved": "12%"}, "Young's modulus": {"bar": "missed, with an error in a change of 21% (23% among films), against a bar of 11% and 64% for predicting no change", "least_change_taken_as_resolved": "26%"}, "refractive index": {"bar": "missed, with an error in a change of 4.1% among films, against a bar of 3.5% and 19% for predicting no change", "least_change_taken_as_resolved": "7%"}, "dielectric constant κ": {"bar": "missed, with an error in a change of 37% (45% among films), against a bar of 15% and 90% for predicting no change", "least_change_taken_as_resolved": "57%"}, "Tauc gap": {"bar": "missed, with an error in a change of 23%, against a bar of 9% and 39% for predicting no change", "least_change_taken_as_resolved": "26%"}, "mean bond length": {"bar": "missed, with an error in a change of 2.7% among films, against a bar of 2% and 22% for predicting no change", "least_change_taken_as_resolved": "4%"}, "mean coordination number": {"bar": "missed, with an error in a change of 13% (15% among films), against a bar of 10% and 69% for predicting no change", "least_change_taken_as_resolved": "17%"}}}, "atoms_in_the_cell": {"Al": 34, "O": 62, "Si": 3, "Ta": 2}, "density_g_per_cm3": 3.347, "youngs_modulus_gpa": 109.226, "mean_coordination": 4.538, "mean_bond_length_angstrom": 1.797, "formation_energy_ev_per_atom": -3.16, "static_dielectric_constant": 8.405, "refractive_index": 1.663, "tauc_gap_ev": 5.43, "bulk_modulus_gpa": 84.627, "shear_modulus_gpa": 42.504, "electronic_dielectric_constant": 2.721, "hse06_gap_between_levels_at_gamma_ev": 5.304, "failures": [], "structure_from_the_learned_potential": {"cubic_cell_side_angstrom": 10.557, "positions_angstrom": {"Al": [[3.047, 6.388, 8.261], [0.32, 0.564, 6.09], [8.412, 8.163, 10.025], [6.182, 10.404, 7.888], [6.765, 2.12, 9.914], [4.611, 4.524, 6.102], [3.4, 1.314, 2.746], [0.234, 4.921, 8.413], [5.021, 4.595, 9.194], [1.07, 1.639, 8.391], [4.176, 2.048, 7.949], [2.877, 0.224, 9.654], [2.766, 10.296, 4.68], [7.962, 4.25, 3.637], [5.379, 9.556, 3.303], [0.523, 9.277, 8.62], [7.35, 6.43, 2.056], [2.39, 2.819, 5.458], [6.261, 7.456, 8.517], [7.824, 4.956, 6.548], [10.121, 9.039, 1.215], [1.13, 7.951, 5.816], [2.504, 5.663, 0.655], [6.481, 6.783, 4.64], [6.86, 10.131, 0.493], [10.067, 5.866, 1.183], [9.773, 3.171, 10.258], [2.287, 5.596, 3.778], [8.948, 7.828, 6.654], [3.78, 9.164, 7.488], [4.926, 5.055, 1.677], [8.119, 5.18, 9.554], [3.95, 7.621, 5.264], [9.635, 6.922, 3.628]], "O": [[1.531, 1.724, 6.67], [8.039, 3.313, 9.881], [6.359, 4.131, 6.294], [8.154, 9.339, 6.118], [0.437, 10.32, 1.927], [8.874, 5.271, 2.453], [7.886, 7.43, 3.438], [6.539, 5.341, 3.463], [1.233, 9.752, 5.371], [4.992, 6.25, 5.638], [5.788, 9.3, 1.643], [6.948, 0.416, 9.378], [2.312, 1.604, 1.457], [2.672, 1.457, 4.339], [10.257, 8.531, 10.029], [6.491, 8.488, 10.013], [1.073, 5.238, 1.461], [4.038, 4.893, 0.06], [9.87, 4.958, 10.189], [10.512, 0.24, 7.83], [8.111, 7.749, 8.33], [5.301, 8.029, 4.098], [8.913, 5.081, 7.951], [10.235, 7.495, 2.045], [10.036, 7.65, 5.145], [4.462, 0.292, 8.063], [2.357, 7.279, 4.509], [3.401, 5.339, 2.44], [3.049, 4.493, 4.989], [5.399, 2.841, 9.052], [4.025, 4.998, 7.814], [2.321, 9.511, 8.507], [3.967, 2.788, 6.426], [5.64, 8.759, 7.467], [8.94, 4.42, 5.159], [0.121, 8.082, 7.372], [2.988, 7.395, 0.821], [0.754, 3.181, 4.788], [2.771, 1.878, 8.996], [8.433, 9.426, 0.804], [1.093, 0.479, 10.068], [4.881, 2.146, 2.758], [6.655, 0.031, 3.871], [4.381, 7.362, 9.129], [9.478, 1.06, 5.18], [7.497, 2.637, 3.281], [5.697, 6.649, 1.355], [2.863, 7.551, 6.931], [8.256, 6.571, 0.376], [1.697, 5.783, 9.21], [6.46, 5.656, 9.027], [3.7, 10.134, 3.155], [3.847, 9.44, 5.726], [0.596, 5.079, 6.672], [6.168, 3.838, 1.306], [6.725, 1.362, 1.012], [6.748, 1.026, 6.725], [3.993, 9.911, 0.063], [7.648, 6.65, 6.038], [10.235, 2.148, 0.964], [0.438, 5.604, 4.049], [0.207, 3.101, 8.808]], "Si": [[0.077, 4.521, 5.242], [6.323, 2.46, 2.19], [0.853, 1.054, 1.068]], "Ta": [[4.606, 8.155, 0.419], [7.765, 0.358, 5.323]]}}, "structure_relaxed_by_dft": {"cubic_cell_side_angstrom": 10.533, "positions_angstrom": {"Al": [[3.038, 6.372, 8.241], [0.314, 0.57, 6.08], [8.4, 8.145, 10.004], [6.183, 10.373, 7.861], [6.755, 2.113, 9.888], [4.6, 4.505, 6.078], [3.389, 1.313, 2.733], [0.231, 4.919, 8.396], [5.012, 4.577, 9.167], [1.072, 1.639, 8.377], [4.179, 2.037, 7.921], [2.891, 0.227, 9.629], [2.745, 10.258, 4.653], [7.943, 4.232, 3.637], [5.363, 9.53, 3.297], [0.525, 9.258, 8.61], [7.332, 6.401, 2.044], [2.385, 2.81, 5.436], [6.245, 7.438, 8.495], [7.806, 4.953, 6.539], [10.11, 9.017, 1.218], [1.123, 7.927, 5.814], [2.492, 5.638, 0.636], [6.461, 6.765, 4.629], [6.845, 10.107, 0.493], [10.05, 5.841, 1.193], [9.754, 3.173, 10.238], [2.275, 5.584, 3.756], [8.923, 7.827, 6.641], [3.774, 9.14, 7.469], [4.913, 5.033, 1.672], [8.1, 5.176, 9.535], [3.935, 7.597, 5.253], [9.61, 6.914, 3.627]], "O": [[1.526, 1.73, 6.657], [8.02, 3.314, 9.865], [6.351, 4.115, 6.271], [8.137, 9.349, 6.101], [0.454, 10.294, 1.939], [8.846, 5.234, 2.436], [7.864, 7.403, 3.428], [6.518, 5.32, 3.458], [1.219, 9.73, 5.365], [4.979, 6.232, 5.633], [5.792, 9.263, 1.646], [6.942, 0.412, 9.355], [2.304, 1.629, 1.45], [2.655, 1.442, 4.322], [10.248, 8.502, 10.014], [6.474, 8.466, 9.99], [1.075, 5.197, 1.464], [4.029, 4.865, 0.055], [9.852, 4.959, 10.163], [10.486, 0.242, 7.818], [8.093, 7.742, 8.31], [5.279, 8.002, 4.084], [8.894, 5.077, 7.932], [10.211, 7.469, 2.041], [10.005, 7.632, 5.143], [4.458, 0.282, 8.058], [2.342, 7.267, 4.492], [3.399, 5.327, 2.436], [3.035, 4.483, 4.975], [5.391, 2.831, 9.024], [4.01, 4.98, 7.791], [2.321, 9.487, 8.491], [3.968, 2.769, 6.395], [5.629, 8.732, 7.437], [8.918, 4.426, 5.152], [0.119, 8.064, 7.365], [2.972, 7.372, 0.81], [0.748, 3.177, 4.77], [2.774, 1.88, 8.969], [8.425, 9.412, 0.8], [1.096, 0.48, 10.045], [4.864, 2.151, 2.758], [6.626, 0.032, 3.863], [4.371, 7.342, 9.106], [9.462, 1.09, 5.17], [7.481, 2.612, 3.295], [5.683, 6.623, 1.344], [2.85, 7.531, 6.912], [8.231, 6.553, 0.375], [1.698, 5.764, 9.204], [6.443, 5.644, 9.004], [3.686, 10.104, 3.13], [3.831, 9.419, 5.708], [0.602, 5.086, 6.659], [6.169, 3.83, 1.304], [6.704, 1.355, 1.009], [6.714, 1.05, 6.713], [4.0, 9.908, 0.081], [7.624, 6.646, 6.026], [10.197, 2.14, 0.968], [0.432, 5.6, 4.03], [0.21, 3.102, 8.789]], "Si": [[0.077, 4.519, 5.229], [6.31, 2.449, 2.191], [0.851, 1.057, 1.07]], "Ta": [[4.597, 8.136, 0.425], [7.741, 0.4, 5.306]]}}, "run_times": ["melt and quench on the learned potential PET-MAD-S 1.6 (with VASP's single points, to correct its pressure), 6 runs (99 to 104 atoms): 5,189 to 5,403 s each on 4 vCPUs (AMD EPYC).", "r²SCAN+rVV10 relaxation in VASP, 6 runs (99 to 104 atoms): 254 to 345 s each on 16 vCPUs (AMD EPYC).", "r²SCAN response to a field in VASP, 4 runs (99 to 101 atoms): 646 to 977 s each on 16 vCPUs (AMD EPYC).", "r²SCAN+rVV10 force constants in VASP, 4 runs (99 to 101 atoms): 448 to 662 s each on 16 vCPUs (AMD EPYC, Intel Xeon).", "r²SCAN+rVV10 elastic constants in VASP, 6 runs (99 to 104 atoms): 568 to 913 s each on 16 vCPUs (AMD EPYC, Intel Xeon).", "HSE06 levels in VASP, 4 runs (99 to 101 atoms): 124 to 155 s each on 16 vCPUs (AMD EPYC, Intel Xeon).", "r²SCAN optical spectrum in VASP, 4 runs (99 to 101 atoms): 341 to 500 s each on 16 vCPUs (AMD EPYC)."]}